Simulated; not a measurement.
{"formula": "ScHfIn", "space_group": "I4mm", "property": "orbital make-up of the electronic states", "method": {"name": "r²SCAN, with Löwdin's projections of the states", "program": "our DFT code", "known_error": "In our tests on 61 crystals, our DFT code and VASP agreed within 0.05 eV on a centre and 1 point on a share nine times in ten, but another choice of orbitals often changes a share by 10 to 60% of itself, and typically moves a centre by 0.1 eV, or by 0.3 for an early metal's d and 0.7 for a metal's p."}, "notes": ["Our DFT code projects the states on free atoms' orbitals, made orthogonal by Löwdin's method, and our own script averages over energy, so counts and shares are approximate.", "A shell's centre is the mean energy of the middle 80% of its filled states, over all its element's atoms, and its marks are the means around their 10% and 90% points. Its count includes its share of the bonds, so a formally empty shell has one too.", "Energies are from the Fermi level, and states are counted down to −17 eV. A shell may have gaps between its marks, so its centre is a mean and needn't be a level. Weight in a distant band can pull a mark far out, and the centre too.", "Densities of states are of both spins, and are converged to about 5%, except beside narrow peaks and in dips. Those at the Fermi level are averaged over about 0.1 eV, so beside a steep edge they take in its tail.", "The rest of the states lies in shells that aren't named, such as most elements' outer s, or in no orbital, as between the atoms. Most metals' empty p shells aren't projected on, so their neighbours' counts and shares take in part of that weight.", "The d shell of Sc is wide enough to take in part of the neighbours' states, so its weight in the filled states and at the Fermi level can be too high.", "These states are calculated without spin–orbit coupling, which would split Hf 5d and In 5p."], "structure": {"cell": {"a": 3.299, "c": 12.367}, "sites": [["Sc", "2a", 0, 0, 0], ["Hf", "2a", 0, 0, 0.3337], ["In", "2a", 0, 0, 0.6672]], "relaxed_in": "r²SCAN", "starting_structure": "a calculated one from the Alexandria database"}, "values": {"filled_shells": {"Sc 3d": {"electrons_per_atom": 1.8, "centre_eV": -1.29, "lower_mark_eV": -3.5, "upper_mark_eV": -0.3}, "Hf 5d": {"electrons_per_atom": 3.0, "centre_eV": -1.48, "lower_mark_eV": -4.1, "upper_mark_eV": -0.4}, "In 5s": {"electrons_per_atom": 1.2, "centre_eV": -6.08, "lower_mark_eV": -8.3, "upper_mark_eV": -2.7}, "In 5p": {"electrons_per_atom": 2.4, "centre_eV": -2.79, "lower_mark_eV": -6.4, "upper_mark_eV": -0.8}}, "states_at_the_fermi_level_per_eV_per_atom": 0.64, "mean_states_per_eV_per_atom_in_ranges_from_the_fermi_level": {"−1.5 to 0 eV": 0.9, "−0.3 to 0 eV": 0.52, "0 to 0.3 eV": 0.65, "0 to 1.5 eV": 0.78}, "shares_at_the_fermi_level_percent": {"Hf 5d": 37, "Sc 3d": 34, "In 5p": 21, "In 5s": 1, "the rest": 7}, "states_at_the_fermi_level_per_eV_per_atom_of_its_element": {"Sc 3d": 0.65, "Hf 5d": 0.7, "In 5s": 0.015, "In 5p": 0.41}}, "ground_state": {"method": "r²SCAN", "program": "our DFT code", "energy_above_hull_meV_per_atom": 72, "magnetic_order": "none"}, "notes_on_the_results": {"notes": ["Within 1.5 eV of the Fermi level the density of states, per eV and atom and averaged over about 0.1 eV, is highest (2.29) at the upper end of that range. Within 1.5 eV of the Fermi level it is lowest (0.42) at −0.30 eV."]}, "run_times": {"this_property": ["Our DFT code, r²SCAN single point with density of states (3 atoms, 11×11×11 k-mesh, 21×21×21 k-mesh for the density of states): 55 s on 4 vCPUs (Intel Xeon)."]}}